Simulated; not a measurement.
{"step": "NH3* + O* → NH2* + OH*", "covered_by": "O*, 12 in the cell, or 11.8 a nm²", "face": "Ru(0001)", "about": "Part of a network of reactions for the thermal atomic layer deposition of Ru on itself. The slab was cut from the crystal at rev-vdW-DF2's lattice (a = 2.711, c = 4.276 Å), and is 6.4 Å thick, with its lowest 50% of atoms held. In rev-vdW-DF2's tests of this slab with Cl, CO and an adatom, a finer k-mesh than the energies' moved an energy of adsorption by up to 0.01 eV (0.5%), a wider cell (where the site was the same) by 0.01 eV (0.6%), and more held layers by 0.07 eV (3.3%), where the percentages are of those energies' mean size.", "method": "Plane-wave PAW DFT in our DFT code. rev-vdW-DF2 made the structures and vibrations, from starts that learned potentials proposed, and r²SCAN+rVV10, optB88-vdW and RPBE are single points on those structures. optB88-vdW is close kin to rev-vdW-DF2, so their agreement shows little. RPBE has no dispersion, so it binds large fragments too weakly, to the slab and to each other. A star marks what is adsorbed. Energies are electronic, with no zero-point energy unless they say so. PET-MAD ran with D3 dispersion. The slab is Ru64, with its lowest 32 atoms held, in a cell of 1.02 nm² by 22.5 Å, with a dipole correction. Its k-mesh is 2×2 shifted for structures and 3×3 shifted for energies, which are extrapolated from a Gaussian smearing of 0.2 eV. Each energy had a search for lower electronic states. rev-vdW-DF2's also tested for a magnet, and the other methods have spin only where it found one. In a bond or a structure the slab's atoms are marked (s) and the layer's (l), and z is from the slab's highest atom under the layer alone. Atoms count as bonded within 1.22 times the sum of their covalent radii plus 0.1 Å, and hollows of different stacking aren't told apart. Wavenumbers are with the slab held still, so by the reduced mass the stretch of a bond to one of its atoms is too low, by up to about half where that atom is much the lighter. The layer is held still too, so the stretch of a heavy atom's bond to one of its light atoms can be several times too low. The layer's copies are spectators, and whatever the equation names is added to them. Every structure has that same count, which stay whole on the slab but are arranged anew, and its energy is taken against the layer alone, as its own search arranged it, which needn't be the lowest way. What is added can squeeze the spectators into the rest of a small cell, which can cost more than on a wide face at this coverage. Only a metal atom that is added, bare or in a complex, may bond to spectators, and not if one of its ligands is their like. Any other bond to one counts as another species, and so as another step. Whether such a layer would form, or last at a process's temperature, isn't tested here. Each reactant and product is at its lowest found, in a cell of its own with the whole layer.", "the_layer_alone_in_rev-vdW-DF2": {"copies_by_their_bonds": {"O to 3 Ru": 12}}, "search": "The learned potential PET-MAD began 18 scans and 40 guesses with the bonds half made, tried tops in 64 further arrangements of the spectators, and refined the lowest. DFT tried 2 of its lowest paths, and a lower one may exist. Moves between sites, of the spectators too, are taken to be faster than the step.", "known_errors": ["Against 15 barriers of small molecules on Ru, Rh, Ir and NiAl, derived from measurements (three are those of functionals that match molecular beams, one of them RPBE), the mean absolute error was 0.41 eV (46% of the mean size) in rev-vdW-DF2, 0.50 (55%) in r²SCAN+rVV10, 0.35 (39%) in optB88-vdW and 0.16 (18%) in RPBE. On average rev-vdW-DF2 put the 7 from the gas 0.56 eV (77%) too low, the 5 splittings on the surface 0.29 eV (31%) too low and the 3 recombinations 0.28 eV (22%) too high. In rev-vdW-DF2, 29 differences between them of over 0.2 eV (0.87 on average) were 58% off, and 86% had the right sign. So rev-vdW-DF2 missed our pass mark (0.2 eV and 25%, with differences under 50% off and 85% right in sign). RPBE met it. Trends between faces are barely tested. No measured case had a halogen, a precursor or a large ligand, or was on Mo or a silicide.", "That check is of clean faces. Among spectators only two values were checked, water's binding among O on Ru and CO's barrier to burning among O on Rh (with 0.44 of a layer, against the measured 0.5), and the mean absolute error was 0.18 eV (20% of the mean size) in rev-vdW-DF2, 0.33 (37%) in r²SCAN+rVV10, 0.18 (21%) in optB88-vdW and 0.27 (30%) in RPBE. These are too few for a pass.", "A lower arrangement may exist. A fragment that is no step's reactant has seldom had such a start.", "Of 161 random states and tops on covered faces, a search twice as long from another seed found one lower by over 0.1 eV for 29 (18%), by 1.12 eV at most, and only a higher one for 25. It found one for 1 of the 2 that had none.", "In 14 random cases with no spin in the narrower cells, VASP's r²SCAN+rVV10 gave the saddles' heights over their two ends within 0.008 eV of this program's on average (1.0% of their mean size), and 0.04 eV at worst."], "outcome": "The top is a saddle that was converged on DFT's forces, with a negative curvature along its mode. DFT relaxations from its two sides gave the structures before and after it. Those could stop at 0.05 eV/Å, so either may be a shelf and no true minimum.", "top_above_the_reactants_eV": {"covered": {"rev-vdW-DF2": 1.84, "r²SCAN+rVV10": 1.85, "optB88-vdW": 1.84, "RPBE": 2.02, "range": "0.18 eV, 10% of their mean size (0.01 eV without RPBE)"}, "clean": {"rev-vdW-DF2": 1.15, "r²SCAN+rVV10": 1.22, "optB88-vdW": 1.14, "RPBE": 1.13}}, "top_above_the_products_eV": {"covered": {"rev-vdW-DF2": 0.9, "r²SCAN+rVV10": 0.92, "optB88-vdW": 0.91, "RPBE": 1.03, "range": "0.13 eV, 14% of their mean size (0.02 eV without RPBE)"}, "clean": {"rev-vdW-DF2": 0.6, "r²SCAN+rVV10": 0.65, "optB88-vdW": 0.56, "RPBE": 0.47}}, "reaction_energy_eV": {"covered": {"rev-vdW-DF2": 0.93, "r²SCAN+rVV10": 0.93, "optB88-vdW": 0.93, "RPBE": 0.99, "range": "0.06 eV, 6% of their mean size (0.00 eV without RPBE)", "signs": "agree"}, "clean": {"rev-vdW-DF2": 0.55, "r²SCAN+rVV10": 0.57, "optB88-vdW": 0.58, "RPBE": 0.66}}, "rise_of_the_top_from_the_clean_face_eV": {"rev-vdW-DF2": 1.41, "r²SCAN+rVV10": 1.33, "optB88-vdW": 1.41, "RPBE": 1.64, "range": "0.31 eV, 21% of their mean size (0.08 eV without RPBE)", "signs": "agree"}, "rates": {"about": "By transition-state theory, at kT/h over the highest in free energy of the top and the two sides, with no tunnelling, diffusion or count of equivalent paths. Where two fragments meet, a constant is per site, and is to be multiplied by both coverages. The adsorbate's atoms vibrate harmonically on a rigid slab, with imaginary modes and those under 50 cm⁻¹ raised to that, which understates the entropy of what is loosely bound. They leave out the layer's own vibrations and the entropy of its arrangements.", "°C": [200, 300, 400], "forward": {"rev-vdW-DF2_zero_point_change_to_the_top_eV": -0.08, "rev-vdW-DF2_prefactor_over_the_top_at_300_°C_per_s": "2.9e+12", "log10_rate_constant_per_s": {"rev-vdW-DF2": [-6.3, -3.0, -0.7], "r²SCAN+rVV10": [-6.5, -3.1, -0.8], "optB88-vdW": [-6.4, -3.1, -0.7], "RPBE": [-8.3, -4.7, -2.1], "range": [2.0, 1.7, 1.4], "range_without_RPBE": [0.2, 0.1, 0.1]}}, "backward": {"rev-vdW-DF2_zero_point_change_to_the_top_eV": -0.04, "rev-vdW-DF2_prefactor_over_the_top_at_300_°C_per_s": "6.6e+12", "log10_rate_constant_per_s": {"rev-vdW-DF2": [3.6, 5.2, 6.4], "r²SCAN+rVV10": [3.4, 5.1, 6.3], "optB88-vdW": [3.5, 5.2, 6.4], "RPBE": [2.2, 4.1, 5.4], "range": [1.4, 1.1, 1.0], "range_without_RPBE": [0.2, 0.1, 0.1]}}}, "in_rev-vdW-DF2": {"apart": {"NH3*": "N to 1 Ru", "O*": "O to 3 Ru", "NH2*": "N to 2 Ru", "OH*": "O to 2 Ru"}, "along_the_path": {"before": {"eV_against_the_top_on_the_structures_mesh": -1.31, "parting_N1–H3_Å": 1.03, "forming_H3–O5_Å": 2.39, "bonded": "N to 1 Ru; O to 3 Ru"}, "top": {"eV_against_the_top_on_the_structures_mesh": 0.0, "parting_N1–H3_Å": 2.0, "forming_H3–O5_Å": 0.99, "bonded": "N to 1 Ru; O to 2 Ru"}, "after": {"eV_against_the_top_on_the_structures_mesh": -0.26, "parting_N1–H3_Å": 2.5, "forming_H3–O5_Å": 0.98, "bonded": "N to 2 Ru; O to 2 Ru"}}, "at_the_top": {"bonds_to_the_slab_Å": {"N1–Ru(s)": [2.03], "O5–Ru(s)": [2.09, 2.09]}, "own_bonds_Å": {"N1–H2": 1.02, "N1–H4": 1.02, "H3–O5": 0.99}, "bader_charge_e": -0.63, "bader_charges_e": {"N1": -1.05, "H2": 0.4, "H3": 0.56, "H4": 0.4, "O5": -0.95}, "work_function_eV": {"the_layer_alone": 6.48, "with_it": 5.95}, "wavenumbers_cm-1": "212i 218 233 326 465 477 503 577 741 893 896 1482 3257 3344 3456", "to_the_nearest_spectators_Å": ["H4–O(l) 2.15", "H2–O(l) 2.30", "O5–O(l) 2.78"], "structure_Å": "N1 0.00 0.00 1.80; H2 0.77 -0.45 2.30; H3 0.18 1.98 2.04; H4 -0.87 -0.05 2.33; O5 0.17 2.89 1.65; Ru(s) 0.17 0.60 -0.13; Ru(s) 1.42 2.91 -0.02; Ru(s) -1.10 2.92 -0.01; O(l) -2.51 -0.89 1.21; O(l) 2.75 -0.89 1.22; O(l) 2.79 3.70 1.17"}}, "run_times": ["a search for a fragment's layers with the learned potential PET-MAD (82 atoms): 707 s on 16 vCPUs (AMD EPYC).", "anneals by molecular dynamics, and relaxations with a learned potential, and not DFT (76 atoms): 113 s on one shared H100.", "relaxations with a learned potential, and not DFT (76 atoms): 1 s on one shared H100.", "rev-vdW-DF2 relaxation of a slab in our DFT code, 4 runs (76 atoms): 34 to 38 s each on 16 vCPUs (AMD EPYC).", "rev-vdW-DF2 single point on a slab in our DFT code, with a search for lower electronic states, 3 runs (76 to 81 atoms): 17 to 233 s each on 16 vCPUs (AMD EPYC).", "a search for a fragment's poses with the learned potential PET-MAD (68 atoms): 71 s on 16 vCPUs (AMD EPYC).", "a search for a step's saddles with the learned potential PET-MAD, 2 runs (69 to 81 atoms): 636 to 725 s each on 16 vCPUs (AMD EPYC).", "a search for a fragment's poses among spectators with the learned potential PET-MAD (80 atoms): 153 s on 16 vCPUs (AMD EPYC).", "rev-vdW-DF2 search for a saddle and its ends in our DFT code, with the learned potential PET-MAD choosing the steps (81 atoms): 730 s on 16 vCPUs (AMD EPYC).", "r²SCAN+rVV10 single point on a slab in our DFT code, with a search for lower electronic states, 2 runs (76 to 81 atoms): 128 to 132 s each on 16 vCPUs (AMD EPYC).", "optB88-vdW single point on a slab in our DFT code, with a search for lower electronic states, 2 runs (76 to 81 atoms): 44 to 46 s each on 16 vCPUs (AMD EPYC).", "RPBE single point on a slab in our DFT code, with a search for lower electronic states, 2 runs (76 to 81 atoms): 33 to 39 s each on 16 vCPUs (AMD EPYC).", "rev-vdW-DF2 force constants of an adsorbate by finite differences in our DFT code (81 atoms): 323 s on 16 vCPUs (AMD EPYC)."]}